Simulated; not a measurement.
{"formula": "La4TiSn8", "space_group": "Pmm2", "property": "Bader charges", "method": {"name": "r²SCAN, with Bader's analysis of the density", "program": "our DFT code", "known_error": "In our tests on over 100 crystals, our DFT code's and VASP's mean charges of an element differed by 0.01 e in the median, and by about 0.3 e at most, in perchlorates, where our DFT code's match a calculation with all the electrons."}, "notes": ["Sites are numbered by element in the order of the structure's list, and are given only where an element's atoms differ by 0.05 e or more.", "A Bader charge is not an oxidation state: in a salt it's usually smaller, and in an alloy it also counts how the atoms share the space.", "Our own script averages the atoms' charges, and gives any maximum of the density on a bond between two like atoms of a non-metal or metalloid to those atoms.", "Electrons between the atoms, as in an electride, count as an atom's unless the density has a maximum there.", "The values leave out spin–orbit coupling.", "The remaining notes are on the crystal's structure and ground state.", "r²SCAN can give a metal moments that are too large, or that the real one lacks, and can choose the wrong order."], "caution": "The crystal's structure or ground state is in some doubt; see the notes after the results.", "values": {"mean_charges_e": {"La": 1.39, "Ti": 0.9, "Sn": -0.81}, "charges_of_unlike_sites_e": {"La1": 1.4, "La2": 1.36, "La3": 1.38, "La4": 1.42, "Sn1": -0.54, "Sn2": -1.27, "Sn3": -0.82, "Sn4": -0.86, "Sn5": -0.69, "Sn6": -0.86, "Sn7": -0.88, "Sn8": -0.54}, "mean_basin_volumes_Å3": {"La": 24.7, "Ti": 14.6, "Sn": 33.2}}, "structure": {"cell": {"a": 4.493, "b": 4.68, "c": 18.03}, "sites": [["La", "1a", 0, 0, 0], ["La", "1b", 0, 0.5, 0.4855], ["La", "1c", 0.5, 0, 0.2007], ["La", "1d", 0.5, 0.5, 0.7006], ["Ti", "1a", 0, 0, 0.7798], ["Sn", "1a", 0, 0, 0.3473], ["Sn", "1a", 0, 0, 0.6298], ["Sn", "1b", 0, 0.5, 0.1558], ["Sn", "1b", 0, 0.5, 0.8612], ["Sn", "1c", 0.5, 0, 0.5236], ["Sn", "1c", 0.5, 0, 0.8663], ["Sn", "1d", 0.5, 0.5, 0.0485], ["Sn", "1d", 0.5, 0.5, 0.3395]], "relaxed_in": "r²SCAN", "starting_structure": "a calculated one from the Alexandria database"}, "ground_state": {"method": "r²SCAN", "program": "our DFT code", "energy_above_hull_meV_per_atom": 77, "magnetic_order": "antiferromagnetic", "kind_of_order_is_decided_in_this_method": false}, "notes_on_the_results": {"notes": ["The remaining notes are on the crystal's structure and ground state.", "The magnetic order is undecided, since the lowest states are too close to rank with confidence."]}, "run_times": {"this_property": ["Our DFT code, r²SCAN single point with Bader charges (26 atoms, 128 k-points, spin-polarised): 14 min on 16 vCPUs (Intel Xeon)."]}}